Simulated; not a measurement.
{"material": "amorphous Mg₀.₉Sr₀.₁O₀.₇₃N₀.₁₈ on GaN", "family": "amorphous insulators on GaN and silicon carbide", "design": {"channel": "GaN", "host": "Mg", "guest": "Sr", "share": 0.1, "nitrogen": 0.2}, "what": "one periodic stack of amorphous Mg₀.₉Sr₀.₁O₀.₇₃N₀.₁₈ and GaN(0001), with two interfaces", "formula": "Ga120Mg63Sr7H18N134O58", "method": "Quenched from the melt with the learned potential PET-MAD, and partly relaxed in r²SCAN with the channel's inner planes held. The barriers use this stack's line-up, HSE06 edges for the channel, and dielectric-dependent PBE0 edges for the vibrating glass. The channel is two mirrored halves, whose backs are capped with hydrogen and face each other across a gap.", "check_against_measurements": {"summary": "Barriers for holes were compared with 18 photoemission values from three groups, mostly of simple oxides on GaN. A change of insulator within one group's values was 0.63 eV off, against 1.03 eV for predicting no change, but among the metal oxides alone it was hardly better than predicting no change. Barriers for electrons failed the same check (1.6 eV off, no better than no change), and oxynitrides, the interface's own dipole and the other properties are unchecked.", "properties": {"barrier for holes": {"bar": "missed, with an error in a change of 0.63 eV, where 0.5 was allowed and predicting no change gives 1.03", "least_change_taken_as_resolved": "0.65 eV"}}, "failed": {"barrier for electrons": "an error in a change of 1.63 eV, against a bar of 0.50 and 1.60 for predicting no change"}}, "known_limit": "Against 12 measured cases on GaN and SiC, ten of this method's conduction edges were within about 0.8 eV, as often high as low. MgO's was about 3 eV too low, and that of an oxide of Al and Ti 1.5 eV too high. So a change in the barrier for electrons between insulators was no better than predicting none.", "caveats": ["By our own rule, a cell is partly crystallised if its cations' strongest Bragg peak is over half a perfect crystal's. Glassy ones have 0.15 to 0.4 of it, and some lie between.", "The hybrid's gaps of these glasses can miss those of real films by about 2 eV either way. Silica's is 9.9 eV against a measured 8.9 (Afanas'ev and Stesmans, 2000), and MgO's barriers on GaN are 2.3 eV for holes and 0.1 for electrons, against a measured 1.2 and 2.8 (Supardan and colleagues, 2019)."], "why_null": "On GaN, this method put the conduction edge about 3 eV too low for MgO, and 1.5 eV too high for an oxide of Al and Ti, so it gives no barrier for electrons for insulators like those.", "against_photoemission": "This very pair wasn't compared. In the check's MgO on GaN, the insulator's conduction edge over the channel's valence edge is 2.91 eV below one group's measured value, and the barrier for holes is 1.12 eV above one group's measured value. Nitrogen moves the valence edge, and this design may miss by another amount.", "quench_ps": 13.8, "partly_crystallised": false, "strongest_bragg_peak_of_the_cations": 0.31, "barriers_ev": {"electrons": null, "holes": 0.461}, "r2scan_gap_at_one_k_point_ev": 1.848, "largest_force_left_ev_angstrom": 0.068, "structure_from_learned_potential": {"lattice_angstrom": [[9.567, 5.524, 0.0], [-9.567, 5.524, 0.0], [0.0, 0.0, 48.004]], "sites_fractional": [["Ga", 0.999, 0.5004, 0.584], ["Ga", 0.1686, 0.8331, 0.5849], ["Ga", 0.9976, 0.9964, 0.5856], ["Ga", 0.1654, 0.3313, 0.585], ["Ga", 0.3338, 0.6637, 0.5857], ["Ga", 0.3393, 0.1684, 0.5876], ["Ga", 0.5008, 0.4995, 0.5821], ["Ga", 0.6661, 0.8358, 0.5845], ["Ga", 0.501, 0.9971, 0.5841], ["Ga", 0.6665, 0.3336, 0.5823], ["Ga", 0.8312, 0.6651, 0.5836], ["Ga", 0.834, 0.1686, 0.5847], ["N", 0.1682, 0.6669, 0.5719], ["N", 0.3336, 0.9995, 0.5717], ["N", 0.1662, 0.1611, 0.5722], ["N", 0.3326, 0.4991, 0.5707], ["N", 0.4984, 0.8294, 0.571], ["N", 0.4982, 0.3316, 0.5701], ["N", 0.6679, 0.6697, 0.5707], ["N", 0.8349, 0.0011, 0.5718], ["N", 0.6668, 0.1648, 0.5708], ["N", 0.835, 0.5023, 0.5702], ["N", 0.0007, 0.8325, 0.5721], ["N", 0.9989, 0.3343, 0.5708], ["Ga", 0.1673, 0.6668, 0.5308], ["Ga", 0.3334, 0.0007, 0.531], ["Ga", 0.1672, 0.1658, 0.5314], ["Ga", 0.3327, 0.4999, 0.5304], ["Ga", 0.4995, 0.8324, 0.5305], ["Ga", 0.4988, 0.3322, 0.53], ["Ga", 0.6669, 0.6673, 0.5301], ["Ga", 0.834, 0.0004, 0.5307], ["Ga", 0.6668, 0.1661, 0.5303], ["Ga", 0.8339, 0.5004, 0.5299], ["Ga", 0.0006, 0.8338, 0.5307], ["Ga", 0.0, 0.3334, 0.5305], ["N", 0.0, 0.5, 0.5171], ["N", 0.1667, 0.8333, 0.5171], ["N", 0.0, 0.0, 0.5171], ["N", 0.1667, 0.3333, 0.5171], ["N", 0.3333, 0.6667, 0.5171], ["N", 0.3333, 0.1667, 0.5171], ["N", 0.5, 0.5, 0.5171], ["N", 0.6667, 0.8333, 0.5171], ["N", 0.5, 0.0, 0.5171], ["N", 0.6667, 0.3333, 0.5171], ["N", 0.8333, 0.6667, 0.5171], ["N", 0.8333, 0.1667, 0.5171], ["Ga", 0.0, 0.5, 0.4763], ["Ga", 0.1667, 0.8333, 0.4763], ["Ga", 0.0, 0.0, 0.4763], ["Ga", 0.1667, 0.3333, 0.4763], ["Ga", 0.3333, 0.6667, 0.4763], ["Ga", 0.3333, 0.1667, 0.4763], ["Ga", 0.5, 0.5, 0.4763], ["Ga", 0.6667, 0.8333, 0.4763], ["Ga", 0.5, 0.0, 0.4763], ["Ga", 0.6667, 0.3333, 0.4763], ["Ga", 0.8333, 0.6667, 0.4763], ["Ga", 0.8333, 0.1667, 0.4763], ["N", 0.1667, 0.6667, 0.4629], ["N", 0.3333, 1.0, 0.4629], ["N", 0.1667, 0.1667, 0.4629], ["N", 0.3333, 0.5, 0.4629], ["N", 0.5, 0.8333, 0.4629], ["N", 0.5, 0.3333, 0.4629], ["N", 0.6667, 0.6667, 0.4629], ["N", 0.8333, 1.0, 0.4629], ["N", 0.6667, 0.1667, 0.4629], ["N", 0.8333, 0.5, 0.4629], ["N", 0.0, 0.8333, 0.4629], ["N", 1.0, 0.3333, 0.4629], ["Ga", 0.1667, 0.6667, 0.4222], ["Ga", 0.3333, 1.0, 0.4222], ["Ga", 0.1667, 0.1667, 0.4222], ["Ga", 0.3333, 0.5, 0.4222], ["Ga", 0.5, 0.8333, 0.4222], ["Ga", 0.5, 0.3333, 0.4222], ["Ga", 0.6667, 0.6667, 0.4222], ["Ga", 0.8333, 1.0, 0.4222], ["Ga", 0.6667, 0.1667, 0.4222], ["Ga", 0.8333, 0.5, 0.4222], ["Ga", 0.0, 0.8333, 0.4222], ["Ga", 1.0, 0.3333, 0.4222], ["N", 0.0, 0.5, 0.4088], ["N", 0.1667, 0.8333, 0.4088], ["N", 0.0, 0.0, 0.4088], ["N", 0.1667, 0.3333, 0.4088], ["N", 0.3333, 0.6667, 0.4088], ["N", 0.3333, 0.1667, 0.4088], ["N", 0.5, 0.5, 0.4088], ["N", 0.6667, 0.8333, 0.4088], ["N", 0.5, 0.0, 0.4088], ["N", 0.6667, 0.3333, 0.4088], ["N", 0.8333, 0.6667, 0.4088], ["N", 0.8333, 0.1667, 0.4088], ["Ga", 0.0, 0.5, 0.3681], ["Ga", 0.1667, 0.8333, 0.3681], ["Ga", 0.0, 0.0, 0.3681], ["Ga", 0.1667, 0.3333, 0.3681], ["Ga", 0.3333, 0.6667, 0.3681], ["Ga", 0.3333, 0.1667, 0.3681], ["Ga", 0.5, 0.5, 0.3681], ["Ga", 0.6667, 0.8333, 0.3681], ["Ga", 0.5, 0.0, 0.3681], ["Ga", 0.6667, 0.3333, 0.3681], ["Ga", 0.8333, 0.6667, 0.3681], ["Ga", 0.8333, 0.1667, 0.3681], ["N", 0.1667, 0.6667, 0.3547], ["N", 0.3333, 1.0, 0.3547], ["N", 0.1667, 0.1667, 0.3547], ["N", 0.3333, 0.5, 0.3547], ["N", 0.5, 0.8333, 0.3547], ["N", 0.5, 0.3333, 0.3547], ["N", 0.6667, 0.6667, 0.3547], ["N", 0.8333, 1.0, 0.3547], ["N", 0.6667, 0.1667, 0.3547], ["N", 0.8333, 0.5, 0.3547], ["N", 0.0, 0.8333, 0.3547], ["N", 1.0, 0.3333, 0.3547], ["H", 0.3333, 1.0, 0.3335], ["H", 0.1667, 0.1667, 0.3335], ["H", 0.3333, 0.5, 0.3335], ["H", 0.5, 0.8333, 0.3335], ["H", 0.6667, 0.6667, 0.3335], ["H", 0.6667, 0.1667, 0.3335], ["H", 0.8333, 0.5, 0.3335], ["H", 0.0, 0.8333, 0.3335], ["H", 1.0, 0.3333, 0.3335], ["Ga", 0.0046, 0.5034, 0.0067], ["Ga", 0.173, 0.8516, 0.996], ["Ga", 0.9949, 0.0054, 0.9985], ["Ga", 0.1892, 0.3358, 0.9995], ["Ga", 0.3326, 0.6676, 0.9998], ["Ga", 0.3363, 0.1868, 0.9994], ["Ga", 0.4825, 0.4842, 0.0007], ["Ga", 0.6581, 0.8291, 0.9981], ["Ga", 0.5028, 0.0057, 0.0001], ["Ga", 0.6673, 0.3332, 0.0009], ["Ga", 0.8321, 0.672, 0.9996], ["Ga", 0.8385, 0.1702, 0.9989], ["N", 0.1679, 0.6768, 0.0122], ["N", 0.3378, 0.0137, 0.0122], ["N", 0.1595, 0.1613, 0.0146], ["N", 0.3332, 0.5081, 0.0155], ["N", 0.4966, 0.8351, 0.0133], ["N", 0.5072, 0.336, 0.0157], ["N", 0.6581, 0.6591, 0.0121], ["N", 0.8269, 0.9982, 0.0124], ["N", 0.673, 0.1698, 0.0137], ["N", 0.8363, 0.504, 0.0128], ["N", 0.0002, 0.8391, 0.0119], ["N", 0.0121, 0.3371, 0.0117], ["Ga", 0.1694, 0.6707, 0.0541], ["Ga", 0.334, 0.0024, 0.0531], ["Ga", 0.1656, 0.1651, 0.0545], ["Ga", 0.3334, 0.5012, 0.055], ["Ga", 0.5003, 0.8337, 0.0537], ["Ga", 0.5003, 0.3332, 0.0551], ["Ga", 0.6648, 0.6654, 0.0533], ["Ga", 0.8325, 0.9991, 0.0533], ["Ga", 0.6672, 0.1664, 0.054], ["Ga", 0.8318, 0.5006, 0.0546], ["Ga", 0.0011, 0.835, 0.053], ["Ga", 0.0018, 0.3315, 0.0541], ["N", 0.0, 0.5, 0.0674], ["N", 0.1667, 0.8333, 0.0674], ["N", 0.0, 0.0, 0.0674], ["N", 0.1667, 0.3333, 0.0674], ["N", 0.3333, 0.6667, 0.0674], ["N", 0.3333, 0.1667, 0.0674], ["N", 0.5, 0.5, 0.0674], ["N", 0.6667, 0.8333, 0.0674], ["N", 0.5, 0.0, 0.0674], ["N", 0.6667, 0.3333, 0.0674], ["N", 0.8333, 0.6667, 0.0674], ["N", 0.8333, 0.1667, 0.0674], ["Ga", 0.0, 0.5, 0.1082], ["Ga", 0.1667, 0.8333, 0.1082], ["Ga", 0.0, 0.0, 0.1082], ["Ga", 0.1667, 0.3333, 0.1082], ["Ga", 0.3333, 0.6667, 0.1082], ["Ga", 0.3333, 0.1667, 0.1082], ["Ga", 0.5, 0.5, 0.1082], ["Ga", 0.6667, 0.8333, 0.1082], ["Ga", 0.5, 0.0, 0.1082], ["Ga", 0.6667, 0.3333, 0.1082], ["Ga", 0.8333, 0.6667, 0.1082], ["Ga", 0.8333, 0.1667, 0.1082], ["N", 0.1667, 0.6667, 0.1215], ["N", 0.3333, 1.0, 0.1215], ["N", 0.1667, 0.1667, 0.1215], ["N", 0.3333, 0.5, 0.1215], ["N", 0.5, 0.8333, 0.1215], ["N", 0.5, 0.3333, 0.1215], ["N", 0.6667, 0.6667, 0.1215], ["N", 0.8333, 1.0, 0.1215], ["N", 0.6667, 0.1667, 0.1215], ["N", 0.8333, 0.5, 0.1215], ["N", 0.0, 0.8333, 0.1215], ["N", 1.0, 0.3333, 0.1215], ["Ga", 0.1667, 0.6667, 0.1623], ["Ga", 0.3333, 1.0, 0.1623], ["Ga", 0.1667, 0.1667, 0.1623], ["Ga", 0.3333, 0.5, 0.1623], ["Ga", 0.5, 0.8333, 0.1623], ["Ga", 0.5, 0.3333, 0.1623], ["Ga", 0.6667, 0.6667, 0.1623], ["Ga", 0.8333, 1.0, 0.1623], ["Ga", 0.6667, 0.1667, 0.1623], ["Ga", 0.8333, 0.5, 0.1623], ["Ga", 0.0, 0.8333, 0.1623], ["Ga", 1.0, 0.3333, 0.1623], ["N", 0.0, 0.5, 0.1756], ["N", 0.1667, 0.8333, 0.1756], ["N", 0.0, 0.0, 0.1756], ["N", 0.1667, 0.3333, 0.1756], ["N", 0.3333, 0.6667, 0.1756], ["N", 0.3333, 0.1667, 0.1756], ["N", 0.5, 0.5, 0.1756], ["N", 0.6667, 0.8333, 0.1756], ["N", 0.5, 0.0, 0.1756], ["N", 0.6667, 0.3333, 0.1756], ["N", 0.8333, 0.6667, 0.1756], ["N", 0.8333, 0.1667, 0.1756], ["Ga", 0.0, 0.5, 0.2164], ["Ga", 0.1667, 0.8333, 0.2164], ["Ga", 0.0, 0.0, 0.2164], ["Ga", 0.1667, 0.3333, 0.2164], ["Ga", 0.3333, 0.6667, 0.2164], ["Ga", 0.3333, 0.1667, 0.2164], ["Ga", 0.5, 0.5, 0.2164], ["Ga", 0.6667, 0.8333, 0.2164], ["Ga", 0.5, 0.0, 0.2164], ["Ga", 0.6667, 0.3333, 0.2164], ["Ga", 0.8333, 0.6667, 0.2164], ["Ga", 0.8333, 0.1667, 0.2164], ["N", 0.1667, 0.6667, 0.2297], ["N", 0.3333, 1.0, 0.2297], ["N", 0.1667, 0.1667, 0.2297], ["N", 0.3333, 0.5, 0.2297], ["N", 0.5, 0.8333, 0.2297], ["N", 0.5, 0.3333, 0.2297], ["N", 0.6667, 0.6667, 0.2297], ["N", 0.8333, 1.0, 0.2297], ["N", 0.6667, 0.1667, 0.2297], ["N", 0.8333, 0.5, 0.2297], ["N", 0.0, 0.8333, 0.2297], ["N", 1.0, 0.3333, 0.2297], ["H", 0.3333, 1.0, 0.251], ["H", 0.1667, 0.1667, 0.251], ["H", 0.3333, 0.5, 0.251], ["H", 0.5, 0.8333, 0.251], ["H", 0.6667, 0.6667, 0.251], ["H", 0.6667, 0.1667, 0.251], ["H", 0.8333, 0.5, 0.251], ["H", 0.0, 0.8333, 0.251], ["H", 1.0, 0.3333, 0.251], ["O", 0.4955, 0.9829, 0.622], ["Mg", 0.7811, 0.6297, 0.6896], ["Mg", 0.0323, 0.0668, 0.8884], ["Mg", 0.749, 0.67, 0.7467], ["N", 0.4671, 0.0129, 0.7886], ["O", 0.3546, 0.497, 0.7983], ["O", 0.3657, 0.7472, 0.9099], ["O", 0.6383, 0.4947, 0.7219], ["Mg", 0.7729, 0.9273, 0.7645], ["Mg", 0.0059, 0.3414, 0.6365], ["O", 0.9933, 0.5031, 0.6234], ["O", 0.4581, 0.5154, 0.9175], ["N", 0.0291, 0.4169, 0.7831], ["O", 0.6509, 0.8053, 0.9607], ["Mg", 0.1439, 0.0199, 0.9407], ["Mg", 0.1674, 0.1605, 0.6331], ["O", 0.7006, 0.7753, 0.9063], ["O", 0.635, 0.6854, 0.6768], ["N", 0.1932, 0.8753, 0.9568], ["Mg", 0.0235, 0.5334, 0.6932], ["O", 0.0965, 0.6234, 0.7333], ["O", 0.517, 0.0009, 0.9619], ["Mg", 0.4065, 0.4866, 0.8379], ["O", 0.1808, 0.6893, 0.8138], ["Mg", 0.7295, 0.8497, 0.7032], ["Mg", 0.3566, 0.0467, 0.754], ["Mg", 0.4968, 0.5334, 0.7011], ["N", 0.5823, 0.9271, 0.8572], ["O", 0.8856, 0.1219, 0.8971], ["Mg", 0.5223, 0.884, 0.7633], ["O", 0.667, 0.4062, 0.6706], ["N", 0.336, 0.3349, 0.9731], ["Mg", 0.685, 0.3513, 0.7079], ["O", 0.2712, 0.539, 0.8531], ["Mg", 0.5863, 0.5866, 0.8866], ["O", 0.1694, 0.9598, 0.8072], ["Mg", 0.3115, 0.1985, 0.8736], ["N", 0.3096, 0.0164, 0.8576], ["O", 0.4665, 0.3586, 0.8531], ["O", 0.836, 0.6849, 0.961], ["O", 0.8466, 0.2011, 0.9612], ["Mg", 0.5304, 0.6439, 0.7823], ["O", 0.0968, 0.193, 0.7089], ["O", 0.0151, 0.7209, 0.8656], ["Mg", 0.2047, 0.3717, 0.6905], ["O", 0.5597, 0.6556, 0.8525], ["Mg", 0.972, 0.2016, 0.9343], ["Mg", 0.9188, 0.4332, 0.7501], ["O", 0.0456, 0.3818, 0.6759], ["Mg", 0.848, 0.3467, 0.8088], ["O", 0.6608, 0.2404, 0.8761], ["Mg", 0.9182, 0.5294, 0.8907], ["O", 0.6743, 0.8429, 0.6233], ["O", 0.8387, 0.1708, 0.6237], ["O", 0.826, 0.6675, 0.6229], ["O", 0.4148, 0.0169, 0.6758], ["Mg", 0.0292, 0.0137, 0.7272], ["Mg", 0.8251, 0.8486, 0.9414], ["Mg", 0.9946, 0.8076, 0.6414], ["O", 0.5109, 0.5113, 0.6208], ["O", 0.1376, 0.3751, 0.9192], ["Mg", 0.017, 0.5883, 0.8402], ["O", 0.3266, 0.6571, 0.9613], ["Mg", 0.1939, 0.5675, 0.9288], ["Mg", 0.5079, 0.0579, 0.8669], ["Sr", 0.6535, 0.1734, 0.6502], ["Mg", 0.2901, 0.8746, 0.7009], ["Mg", 0.294, 0.3474, 0.9307], ["Mg", 0.6238, 0.0062, 0.8168], ["Mg", 0.2869, 0.6556, 0.7202], ["Mg", 0.9201, 0.1905, 0.7819], ["Sr", 0.492, 0.8233, 0.6566], ["O", 0.8596, 0.3562, 0.7136], ["O", 0.9945, 0.8737, 0.9146], ["Mg", 0.3024, 0.8958, 0.8173], ["O", 0.2218, 0.1615, 0.9111], ["Sr", 0.2061, 0.84, 0.8962], ["N", 0.161, 0.3253, 0.6233], ["N", 0.83, 0.1638, 0.8213], ["Sr", 0.2194, 0.3325, 0.7585], ["O", 0.6718, 0.3502, 0.6197], ["Mg", 0.3563, 0.8417, 0.9485], ["O", 0.712, 0.0592, 0.7519], ["O", 0.4188, 0.8586, 0.728], ["O", 0.3738, 0.3938, 0.6721], ["N", 0.882, 0.8101, 0.7156], ["O", 0.6508, 0.3204, 0.9632], ["N", 0.8989, 0.9182, 0.8545], ["Mg", 0.6694, 0.1703, 0.9504], ["Mg", 0.0063, 0.729, 0.9426], ["Mg", 0.3408, 0.9951, 0.6372], ["O", 0.235, 0.6931, 0.6817], ["O", 0.1664, 0.8266, 0.6252], ["Sr", 0.643, 0.4906, 0.9388], ["Mg", 0.3363, 0.4791, 0.6364], ["Mg", 0.9712, 0.105, 0.8343], ["O", 0.3732, 0.2332, 0.7614], ["Mg", 0.6946, 0.8254, 0.8352], ["O", 0.1403, 0.2166, 0.8582], ["Mg", 0.5662, 0.3806, 0.7567], ["N", 0.9833, 0.055, 0.7693], ["O", 0.744, 0.5463, 0.8897], ["Mg", 0.6001, 0.0339, 0.7136], ["O", 0.1997, 0.9562, 0.7257], ["Sr", 0.372, 0.1909, 0.8119], ["Mg", 0.8215, 0.2239, 0.8654], ["O", 0.7359, 0.363, 0.7734], ["O", 0.5465, 0.1778, 0.7281], ["Mg", 0.163, 0.6582, 0.6417], ["O", 0.3238, 0.6481, 0.6249], ["N", 0.3479, 0.1702, 0.6275], ["Mg", 0.5041, 0.703, 0.933], ["Mg", 0.6633, 0.4006, 0.8588], ["Mg", 0.6311, 0.1674, 0.7652], ["N", 0.9388, 0.6996, 0.7704], ["Mg", 0.0911, 0.6468, 0.7773], ["Sr", 0.3529, 0.1828, 0.6972], ["Mg", 0.8254, 0.0068, 0.6422], ["O", 0.6283, 0.8423, 0.797], ["O", 0.9905, 0.9826, 0.6278], ["O", 0.9911, 0.0347, 0.9594], ["Mg", 0.5138, 0.3565, 0.6405], ["Mg", 0.8679, 0.7611, 0.8832], ["O", 0.8134, 0.4796, 0.829], ["N", 0.7377, 0.0257, 0.6837], ["Mg", 0.0849, 0.905, 0.8444], ["O", 0.977, 0.4244, 0.8663], ["Mg", 0.017, 0.9017, 0.7832], ["Mg", 0.7331, 0.9388, 0.8847], ["Mg", 0.0261, 0.763, 0.7311], ["Mg", 0.1307, 0.3842, 0.876], ["Mg", 0.7879, 0.5497, 0.7941], ["Mg", 0.9148, 0.2117, 0.6988], ["O", 0.6286, 0.5468, 0.7793], ["O", 0.3251, 0.5048, 0.7203], ["O", 0.9512, 0.643, 0.6708], ["O", 0.0407, 0.603, 0.9218], ["Mg", 0.8261, 0.5038, 0.6402], ["Mg", 0.203, 0.5214, 0.8127], ["Mg", 0.4272, 0.7242, 0.8687], ["Mg", 0.664, 0.6752, 0.6363], ["O", 0.6215, 0.7608, 0.7447]]}, "structure_after_r2scan": {"lattice_angstrom": [[9.567, 5.524, 0.0], [-9.567, 5.524, 0.0], [0.0, 0.0, 48.004]], "sites_fractional": [["Ga", 0.9986, 0.499, 0.5841], ["Ga", 0.1682, 0.8315, 0.5849], ["Ga", 0.9969, 0.9949, 0.5858], ["Ga", 0.1648, 0.3297, 0.5851], ["Ga", 0.3332, 0.6622, 0.5859], ["Ga", 0.3388, 0.1671, 0.5874], ["Ga", 0.5002, 0.4982, 0.5823], ["Ga", 0.6658, 0.8347, 0.5848], ["Ga", 0.5007, 0.9956, 0.5843], ["Ga", 0.6663, 0.3321, 0.5826], ["Ga", 0.8305, 0.6635, 0.5837], ["Ga", 0.8334, 0.167, 0.5849], ["N", 0.1679, 0.6655, 0.5719], ["N", 0.3334, 0.9979, 0.5718], ["N", 0.1655, 0.1596, 0.5722], ["N", 0.3325, 0.4981, 0.5708], ["N", 0.4981, 0.828, 0.5712], ["N", 0.4987, 0.3312, 0.5703], ["N", 0.6675, 0.6686, 0.5709], ["N", 0.8345, 0.9998, 0.5719], ["N", 0.6664, 0.1635, 0.571], ["N", 0.8346, 0.501, 0.5703], ["N", 0.0002, 0.8311, 0.5722], ["N", 0.9982, 0.3329, 0.5709], ["Ga", 0.1673, 0.6667, 0.5308], ["Ga", 0.3335, 0.0005, 0.531], ["Ga", 0.167, 0.1656, 0.5314], ["Ga", 0.3327, 0.4999, 0.5305], ["Ga", 0.4994, 0.8323, 0.5307], ["Ga", 0.4989, 0.3323, 0.5302], ["Ga", 0.6668, 0.6673, 0.5303], ["Ga", 0.834, 0.0003, 0.5308], ["Ga", 0.6668, 0.1659, 0.5304], ["Ga", 0.8338, 0.5003, 0.53], ["Ga", 0.0005, 0.8337, 0.5308], ["Ga", 0.9999, 0.3332, 0.5306], ["N", 0.0, 0.5, 0.5171], ["N", 0.1667, 0.8333, 0.5171], ["N", 0.0, 0.0, 0.5171], ["N", 0.1667, 0.3333, 0.5171], ["N", 0.3333, 0.6667, 0.5171], ["N", 0.3333, 0.1667, 0.5171], ["N", 0.5, 0.5, 0.5171], ["N", 0.6667, 0.8333, 0.5171], ["N", 0.5, 0.0, 0.5171], ["N", 0.6667, 0.3333, 0.5171], ["N", 0.8333, 0.6667, 0.5171], ["N", 0.8333, 0.1667, 0.5171], ["Ga", 0.0, 0.5, 0.4763], ["Ga", 0.1667, 0.8333, 0.4763], ["Ga", 0.0, 0.0, 0.4763], ["Ga", 0.1667, 0.3333, 0.4763], ["Ga", 0.3333, 0.6667, 0.4763], ["Ga", 0.3333, 0.1667, 0.4763], ["Ga", 0.5, 0.5, 0.4763], ["Ga", 0.6667, 0.8333, 0.4763], ["Ga", 0.5, 0.0, 0.4763], ["Ga", 0.6667, 0.3333, 0.4763], ["Ga", 0.8333, 0.6667, 0.4763], ["Ga", 0.8333, 0.1667, 0.4763], ["N", 0.1667, 0.6667, 0.4629], ["N", 0.3333, 1.0, 0.4629], ["N", 0.1667, 0.1667, 0.4629], ["N", 0.3333, 0.5, 0.4629], ["N", 0.5, 0.8333, 0.4629], ["N", 0.5, 0.3333, 0.4629], ["N", 0.6667, 0.6667, 0.4629], ["N", 0.8333, 1.0, 0.4629], ["N", 0.6667, 0.1667, 0.4629], ["N", 0.8333, 0.5, 0.4629], ["N", 0.0, 0.8333, 0.4629], ["N", 1.0, 0.3333, 0.4629], ["Ga", 0.1667, 0.6667, 0.4222], ["Ga", 0.3333, 1.0, 0.4222], ["Ga", 0.1667, 0.1667, 0.4222], ["Ga", 0.3333, 0.5, 0.4222], ["Ga", 0.5, 0.8333, 0.4222], ["Ga", 0.5, 0.3333, 0.4222], ["Ga", 0.6667, 0.6667, 0.4222], ["Ga", 0.8333, 1.0, 0.4222], ["Ga", 0.6667, 0.1667, 0.4222], ["Ga", 0.8333, 0.5, 0.4222], ["Ga", 0.0, 0.8333, 0.4222], ["Ga", 1.0, 0.3333, 0.4222], ["N", 0.0, 0.5, 0.4088], ["N", 0.1667, 0.8333, 0.4088], ["N", 0.0, 0.0, 0.4088], ["N", 0.1667, 0.3333, 0.4088], ["N", 0.3333, 0.6667, 0.4088], ["N", 0.3333, 0.1667, 0.4088], ["N", 0.5, 0.5, 0.4088], ["N", 0.6667, 0.8333, 0.4088], ["N", 0.5, 0.0, 0.4088], ["N", 0.6667, 0.3333, 0.4088], ["N", 0.8333, 0.6667, 0.4088], ["N", 0.8333, 0.1667, 0.4088], ["Ga", 0.0, 0.5, 0.3681], ["Ga", 0.1667, 0.8333, 0.3681], ["Ga", 0.0, 0.0, 0.3681], ["Ga", 0.1667, 0.3333, 0.3681], ["Ga", 0.3333, 0.6667, 0.3681], ["Ga", 0.3333, 0.1667, 0.3681], ["Ga", 0.5, 0.5, 0.3681], ["Ga", 0.6667, 0.8333, 0.3681], ["Ga", 0.5, 0.0, 0.3681], ["Ga", 0.6667, 0.3333, 0.3681], ["Ga", 0.8333, 0.6667, 0.3681], ["Ga", 0.8333, 0.1667, 0.3681], ["N", 0.1667, 0.6667, 0.3547], ["N", 0.3333, 1.0, 0.3547], ["N", 0.1667, 0.1667, 0.3547], ["N", 0.3333, 0.5, 0.3547], ["N", 0.5, 0.8333, 0.3547], ["N", 0.5, 0.3333, 0.3547], ["N", 0.6667, 0.6667, 0.3547], ["N", 0.8333, 1.0, 0.3547], ["N", 0.6667, 0.1667, 0.3547], ["N", 0.8333, 0.5, 0.3547], ["N", 0.0, 0.8333, 0.3547], ["N", 1.0, 0.3333, 0.3547], ["H", 0.3333, 1.0, 0.3335], ["H", 0.1667, 0.1667, 0.3335], ["H", 0.3333, 0.5, 0.3335], ["H", 0.5, 0.8333, 0.3335], ["H", 0.6667, 0.6667, 0.3335], ["H", 0.6667, 0.1667, 0.3335], ["H", 0.8333, 0.5, 0.3335], ["H", 0.0, 0.8333, 0.3335], ["H", 1.0, 0.3333, 0.3335], ["Ga", 0.0041, 0.5024, 0.0064], ["Ga", 0.1726, 0.8508, 0.9959], ["Ga", 0.9945, 0.0048, 0.9985], ["Ga", 0.1888, 0.3343, 0.9992], ["Ga", 0.3318, 0.6661, 0.9999], ["Ga", 0.3361, 0.1864, 0.9992], ["Ga", 0.4815, 0.4833, 0.0006], ["Ga", 0.6574, 0.8279, 0.9981], ["Ga", 0.5029, 0.005, 0.9998], ["Ga", 0.6666, 0.3319, 0.0008], ["Ga", 0.8318, 0.6714, 0.9998], ["Ga", 0.8374, 0.1691, 0.9986], ["N", 0.1676, 0.6759, 0.0122], ["N", 0.3381, 0.0134, 0.0119], ["N", 0.1596, 0.1605, 0.0147], ["N", 0.3324, 0.5066, 0.0154], ["N", 0.4962, 0.8343, 0.0131], ["N", 0.5067, 0.3354, 0.0156], ["N", 0.6579, 0.6587, 0.0121], ["N", 0.8263, 0.9974, 0.0123], ["N", 0.6725, 0.1688, 0.0135], ["N", 0.8356, 0.503, 0.0128], ["N", 0.0001, 0.8387, 0.012], ["N", 0.0113, 0.3359, 0.0114], ["Ga", 0.1692, 0.6706, 0.0539], ["Ga", 0.3341, 0.0025, 0.0529], ["Ga", 0.1655, 0.165, 0.0544], ["Ga", 0.3333, 0.501, 0.055], ["Ga", 0.5002, 0.8338, 0.0536], ["Ga", 0.5003, 0.3332, 0.055], ["Ga", 0.6646, 0.6653, 0.0532], ["Ga", 0.8323, 0.9991, 0.0532], ["Ga", 0.667, 0.1662, 0.0539], ["Ga", 0.8317, 0.5005, 0.0544], ["Ga", 0.0011, 0.8352, 0.053], ["Ga", 0.0018, 0.3314, 0.0539], ["N", 0.0, 0.5, 0.0674], ["N", 0.1667, 0.8333, 0.0674], ["N", 0.0, 0.0, 0.0674], ["N", 0.1667, 0.3333, 0.0674], ["N", 0.3333, 0.6667, 0.0674], ["N", 0.3333, 0.1667, 0.0674], ["N", 0.5, 0.5, 0.0674], ["N", 0.6667, 0.8333, 0.0674], ["N", 0.5, 0.0, 0.0674], ["N", 0.6667, 0.3333, 0.0674], ["N", 0.8333, 0.6667, 0.0674], ["N", 0.8333, 0.1667, 0.0674], ["Ga", 0.0, 0.5, 0.1082], ["Ga", 0.1667, 0.8333, 0.1082], ["Ga", 0.0, 0.0, 0.1082], ["Ga", 0.1667, 0.3333, 0.1082], ["Ga", 0.3333, 0.6667, 0.1082], ["Ga", 0.3333, 0.1667, 0.1082], ["Ga", 0.5, 0.5, 0.1082], ["Ga", 0.6667, 0.8333, 0.1082], ["Ga", 0.5, 0.0, 0.1082], ["Ga", 0.6667, 0.3333, 0.1082], ["Ga", 0.8333, 0.6667, 0.1082], ["Ga", 0.8333, 0.1667, 0.1082], ["N", 0.1667, 0.6667, 0.1215], ["N", 0.3333, 1.0, 0.1215], ["N", 0.1667, 0.1667, 0.1215], ["N", 0.3333, 0.5, 0.1215], ["N", 0.5, 0.8333, 0.1215], ["N", 0.5, 0.3333, 0.1215], ["N", 0.6667, 0.6667, 0.1215], ["N", 0.8333, 1.0, 0.1215], ["N", 0.6667, 0.1667, 0.1215], ["N", 0.8333, 0.5, 0.1215], ["N", 0.0, 0.8333, 0.1215], ["N", 1.0, 0.3333, 0.1215], ["Ga", 0.1667, 0.6667, 0.1623], ["Ga", 0.3333, 1.0, 0.1623], ["Ga", 0.1667, 0.1667, 0.1623], ["Ga", 0.3333, 0.5, 0.1623], ["Ga", 0.5, 0.8333, 0.1623], ["Ga", 0.5, 0.3333, 0.1623], ["Ga", 0.6667, 0.6667, 0.1623], ["Ga", 0.8333, 1.0, 0.1623], ["Ga", 0.6667, 0.1667, 0.1623], ["Ga", 0.8333, 0.5, 0.1623], ["Ga", 0.0, 0.8333, 0.1623], ["Ga", 1.0, 0.3333, 0.1623], ["N", 0.0, 0.5, 0.1756], ["N", 0.1667, 0.8333, 0.1756], ["N", 0.0, 0.0, 0.1756], ["N", 0.1667, 0.3333, 0.1756], ["N", 0.3333, 0.6667, 0.1756], ["N", 0.3333, 0.1667, 0.1756], ["N", 0.5, 0.5, 0.1756], ["N", 0.6667, 0.8333, 0.1756], ["N", 0.5, 0.0, 0.1756], ["N", 0.6667, 0.3333, 0.1756], ["N", 0.8333, 0.6667, 0.1756], ["N", 0.8333, 0.1667, 0.1756], ["Ga", 0.0, 0.5, 0.2164], ["Ga", 0.1667, 0.8333, 0.2164], ["Ga", 0.0, 0.0, 0.2164], ["Ga", 0.1667, 0.3333, 0.2164], ["Ga", 0.3333, 0.6667, 0.2164], ["Ga", 0.3333, 0.1667, 0.2164], ["Ga", 0.5, 0.5, 0.2164], ["Ga", 0.6667, 0.8333, 0.2164], ["Ga", 0.5, 0.0, 0.2164], ["Ga", 0.6667, 0.3333, 0.2164], ["Ga", 0.8333, 0.6667, 0.2164], ["Ga", 0.8333, 0.1667, 0.2164], ["N", 0.1667, 0.6667, 0.2297], ["N", 0.3333, 1.0, 0.2297], ["N", 0.1667, 0.1667, 0.2297], ["N", 0.3333, 0.5, 0.2297], ["N", 0.5, 0.8333, 0.2297], ["N", 0.5, 0.3333, 0.2297], ["N", 0.6667, 0.6667, 0.2297], ["N", 0.8333, 1.0, 0.2297], ["N", 0.6667, 0.1667, 0.2297], ["N", 0.8333, 0.5, 0.2297], ["N", 0.0, 0.8333, 0.2297], ["N", 1.0, 0.3333, 0.2297], ["H", 0.3333, 1.0, 0.251], ["H", 0.1667, 0.1667, 0.251], ["H", 0.3333, 0.5, 0.251], ["H", 0.5, 0.8333, 0.251], ["H", 0.6667, 0.6667, 0.251], ["H", 0.6667, 0.1667, 0.251], ["H", 0.8333, 0.5, 0.251], ["H", 0.0, 0.8333, 0.251], ["H", 1.0, 0.3333, 0.251], ["O", 0.4943, 0.981, 0.6222], ["Mg", 0.7816, 0.6278, 0.6899], ["Mg", 0.0272, 0.0603, 0.8878], ["Mg", 0.7513, 0.6696, 0.7469], ["N", 0.4637, 0.0142, 0.7895], ["O", 0.3519, 0.4937, 0.798], ["O", 0.3625, 0.7425, 0.9097], ["O", 0.6378, 0.4931, 0.7224], ["Mg", 0.7664, 0.9231, 0.7657], ["Mg", 0.0051, 0.3392, 0.6367], ["O", 0.9926, 0.5011, 0.6234], ["O", 0.4546, 0.5113, 0.9176], ["N", 0.0273, 0.4163, 0.7835], ["O", 0.6478, 0.8007, 0.9607], ["Mg", 0.1401, 0.0165, 0.9404], ["Mg", 0.167, 0.1583, 0.6331], ["O", 0.6976, 0.7708, 0.9064], ["O", 0.6343, 0.6831, 0.6771], ["N", 0.1921, 0.8746, 0.9567], ["Mg", 0.0238, 0.5328, 0.6938], ["O", 0.0973, 0.6228, 0.7337], ["O", 0.5169, 0.9992, 0.9614], ["Mg", 0.4067, 0.4838, 0.8375], ["O", 0.1808, 0.6872, 0.8148], ["Mg", 0.7288, 0.8464, 0.7039], ["Mg", 0.3544, 0.0464, 0.7548], ["Mg", 0.4963, 0.5318, 0.7016], ["N", 0.5768, 0.9221, 0.8575], ["O", 0.8822, 0.1161, 0.8971], ["Mg", 0.516, 0.8863, 0.7651], ["O", 0.6661, 0.4032, 0.6711], ["N", 0.335, 0.3329, 0.9728], ["Mg", 0.6836, 0.3493, 0.7086], ["O", 0.2694, 0.5325, 0.8531], ["Mg", 0.5831, 0.5822, 0.8868], ["O", 0.1641, 0.9525, 0.8078], ["Mg", 0.3079, 0.1931, 0.8735], ["N", 0.3075, 0.0123, 0.8581], ["O", 0.4635, 0.3528, 0.8529], ["O", 0.8353, 0.6845, 0.9612], ["O", 0.8444, 0.1985, 0.9608], ["Mg", 0.5257, 0.6419, 0.7811], ["O", 0.0923, 0.193, 0.7105], ["O", 0.0127, 0.716, 0.8664], ["Mg", 0.2027, 0.3707, 0.6914], ["O", 0.5575, 0.6511, 0.8527], ["Mg", 0.9699, 0.1965, 0.9341], ["Mg", 0.9162, 0.4363, 0.7509], ["O", 0.0439, 0.3802, 0.6762], ["Mg", 0.8475, 0.346, 0.8094], ["O", 0.6595, 0.2359, 0.8774], ["Mg", 0.9152, 0.5238, 0.8913], ["O", 0.6743, 0.8418, 0.6236], ["O", 0.8376, 0.1686, 0.6239], ["O", 0.825, 0.6653, 0.623], ["O", 0.4113, 0.0159, 0.6759], ["Mg", 0.0249, 0.0115, 0.7283], ["Mg", 0.8228, 0.8461, 0.9413], ["Mg", 0.9942, 0.8046, 0.6415], ["O", 0.5097, 0.5095, 0.6211], ["O", 0.1347, 0.3703, 0.9192], ["Mg", 0.0164, 0.5847, 0.8409], ["O", 0.3238, 0.6539, 0.9613], ["Mg", 0.1913, 0.5628, 0.9288], ["Mg", 0.5054, 0.0539, 0.8682], ["Sr", 0.6519, 0.1708, 0.6508], ["Mg", 0.2916, 0.8742, 0.7014], ["Mg", 0.2912, 0.3429, 0.9307], ["Mg", 0.6198, 0.0052, 0.8176], ["Mg", 0.2876, 0.6548, 0.7209], ["Mg", 0.9111, 0.1864, 0.7814], ["Sr", 0.4912, 0.822, 0.6571], ["O", 0.8595, 0.3571, 0.7145], ["O", 0.9911, 0.8699, 0.9144], ["Mg", 0.3015, 0.8944, 0.8184], ["O", 0.2177, 0.1572, 0.9109], ["Sr", 0.2042, 0.8371, 0.8965], ["N", 0.1607, 0.3234, 0.6234], ["N", 0.8262, 0.1613, 0.8216], ["Sr", 0.2128, 0.3291, 0.759], ["O", 0.6714, 0.3483, 0.6199], ["Mg", 0.3543, 0.8388, 0.9485], ["O", 0.7108, 0.0601, 0.7539], ["O", 0.4201, 0.8577, 0.7287], ["O", 0.3712, 0.3914, 0.6728], ["N", 0.8842, 0.8086, 0.7154], ["O", 0.6494, 0.3183, 0.963], ["N", 0.8946, 0.9112, 0.8539], ["Mg", 0.6684, 0.1694, 0.9492], ["Mg", 0.0044, 0.7263, 0.9427], ["Mg", 0.3392, 0.9936, 0.6373], ["O", 0.2371, 0.6924, 0.6821], ["O", 0.1657, 0.8239, 0.6251], ["Sr", 0.6414, 0.4902, 0.9392], ["Mg", 0.3352, 0.477, 0.637], ["Mg", 0.9665, 0.0979, 0.8332], ["O", 0.3714, 0.2333, 0.7615], ["Mg", 0.6899, 0.8199, 0.835], ["O", 0.1365, 0.2091, 0.8575], ["Mg", 0.5647, 0.383, 0.7578], ["N", 0.9776, 0.0493, 0.7706], ["O", 0.7402, 0.5409, 0.8901], ["Mg", 0.6035, 0.0324, 0.7153], ["O", 0.2011, 0.9559, 0.7262], ["Sr", 0.3599, 0.1856, 0.8121], ["Mg", 0.8202, 0.2199, 0.8656], ["O", 0.7332, 0.3632, 0.7743], ["O", 0.5453, 0.1746, 0.7285], ["Mg", 0.1619, 0.6556, 0.6422], ["O", 0.3231, 0.6462, 0.6251], ["N", 0.3478, 0.1695, 0.6272], ["Mg", 0.5005, 0.6989, 0.933], ["Mg", 0.6599, 0.3947, 0.8594], ["Mg", 0.6279, 0.1682, 0.7662], ["N", 0.9378, 0.6955, 0.7706], ["Mg", 0.092, 0.6457, 0.7781], ["Sr", 0.3528, 0.1818, 0.6985], ["Mg", 0.8254, 0.0053, 0.6427], ["O", 0.6188, 0.8383, 0.7971], ["O", 0.9901, 0.9804, 0.628], ["O", 0.9895, 0.0325, 0.9594], ["Mg", 0.5134, 0.3544, 0.6407], ["Mg", 0.8637, 0.7556, 0.8832], ["O", 0.812, 0.4776, 0.8299], ["N", 0.7374, 0.0238, 0.6845], ["Mg", 0.0808, 0.8991, 0.8448], ["O", 0.976, 0.4201, 0.8668], ["Mg", 0.0106, 0.895, 0.7844], ["Mg", 0.7275, 0.9341, 0.8849], ["Mg", 0.0284, 0.7638, 0.7317], ["Mg", 0.1288, 0.378, 0.8759], ["Mg", 0.7867, 0.5503, 0.7952], ["Mg", 0.9136, 0.2116, 0.6997], ["O", 0.6295, 0.5505, 0.7799], ["O", 0.3245, 0.5033, 0.7212], ["O", 0.9512, 0.6402, 0.6707], ["O", 0.0371, 0.5974, 0.9225], ["Mg", 0.8252, 0.5013, 0.6404], ["Mg", 0.2003, 0.5168, 0.813], ["Mg", 0.4236, 0.7185, 0.8685], ["Mg", 0.6635, 0.6738, 0.6366], ["O", 0.6243, 0.7598, 0.7442]]}, "definitions": "The barrier for holes is the channel's valence edge less the insulator's, and that for electrons is the insulator's conduction edge less the channel's. By our own rule, the glass's valence edge passes over one filled level for every 20 anions, which in oxides usually puts it 0.2 to 0.7 eV under the highest, and with nitrogen can put it further. Its conduction edge passes over up to as many empty levels that are spread over fewer than ten atoms.", "run_times": ["r²SCAN and HSE06 on the channel's crystal (4 atoms): 11 s on 16 vCPUs (Intel Xeon).", "melt, quench and vibrations of the glass with PET-MAD, 6 runs (132 atoms): 2,327 to 2,638 s each on 4 vCPUs (AMD EPYC).", "r²SCAN relaxation of the glass in the DFT code, 6 runs (132 atoms): 202 to 962 s each on 16 vCPUs (AMD EPYC, Intel Xeon).", "levels of the glass in the DFT code, once with HSE06 and twice with dielectric-dependent PBE0, 6 runs (132 atoms): 312 to 598 s each on 16 vCPUs (AMD EPYC, Intel Xeon).", "melt and quench of the insulator on the channel with PET-MAD, 10 runs (310 atoms): 748 to 3,201 s each on 16 vCPUs (AMD EPYC, Intel Xeon).", "r²SCAN relaxation of the stack in the DFT code, 10 runs (400 atoms): 369 to 1,045 s each on 16 vCPUs (AMD EPYC)."]}